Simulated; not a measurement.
{"subject": "a clean grain boundary", "material": "Ir (fcc)", "boundary": "Σ31 (651)[-111] symmetric tilt boundary", "method": "Plane-wave PAW DFT in our DFT code, at 0 K, without vibrations or spin–orbit coupling. The cell is a periodic bicrystal of 98 atoms, with two equivalent boundaries about 12 Å apart. r²SCAN relaxed its atoms (to 0.01 eV/Å, from a shaken start in place of the program's test for saddles) and its third vector, with the other two held at r²SCAN's bulk lattice. The boundary's energy is the bicrystal's excess over the perfect crystal, on the same k-points in the plane. The work of separation is the energy to part one boundary into two faces in the same repeat, so it has no plastic work and no larger reconstruction. The faces are as the cut leaves them, and may keep part of the boundary. r²SCAN relaxed the faces on a coarser mesh, and their energy is on the bicrystal's. The values in PBEsol and RPBE are single points on r²SCAN's structures, scaled evenly to each method's own bulk volume. The bicrystal's mesh has 58 k-points, a Gaussian smearing of 0.15 eV is extrapolated to none, and the smooth cutoff's middle is 570 eV in r²SCAN, 450 eV in PBEsol and 450 eV in RPBE. The search for lower electronic states was on for these energies.", "search": "Potentials only proposed the structures. 809 trials, many with annealing, varied the grains' slide and the boundary's number of atoms, in repeats of up to 2 coincidence cells. Most ran on the learned potential NEP89, and the learned potential PET-MAD ranked the best. The first two searches, which were independent, ended on the same energy. r²SCAN relaxed 5 candidates, and this is the lowest that ended soundly, or the simplest within 0.003 J/m² plus 0.7% of it. The cut is the weakest that the potential found among 98 flat and wavy ones.", "lab_check": "This sort missed its lab check, of clean boundaries in metals. The median of three of our higher-energy boundaries stood for a polycrystal. The energies were measured hot, and ours are at 0 K. Works of separation are unchecked.", "our_tests": "These are of samples from all our crystals. Of 62 boundaries searched again, about three times as long and from other seeds, 4 fell by 3 to 5% in energy and no other by over 1%. In 30, grains 1.7 times as thick changed the energy by 1.3% on average (at most 6.5%), and the excess volume by 0.03 Å (10% of its mean). Relaxing 13 again, with no symmetry and the program's own tolerances and test for saddles, left 12 within 0.5%, while one grain of the other transformed. On six, VASP's r²SCAN was within 3% of our DFT code's in the work of separation, and in the energy within 4%, or 0.003 J/m² for a twin of 0.02.", "geometry": {"relation": "The upper grain is the lower one turned by 180° about the boundary's normal.", "disorientation_deg": 17.9, "lower_grain's_directions": {"x": "[-111]", "y": "[4 -7 11]"}, "r²SCAN_lattice_constants_A": [3.845, 3.845, 3.845], "in_series": ["symmetric tilt about [-111], at 17.9° (the tilt angle, which is 0° on (110))"]}, "boundary_energy_J_m2": {"r²SCAN": 1.796, "PBEsol": 1.925, "RPBE": 1.634}, "work_of_separation_J_m2": {"r²SCAN": 4.51, "PBEsol": 4.82, "RPBE": 3.65}, "agreement": "The methods agree on the sign of the boundary's energy, and span 16% of r²SCAN's value. The methods agree on the sign of the work of separation, and span 26% of r²SCAN's value.", "r²SCAN_form": {"about": "A bond joins atoms within 3.28 Å. An atom is disturbed if its nearest shells, of twelve or more atoms, lie, as a root mean square, over a tenth of the shortest bond from their places in either grain. A hole's radius is the distance from its middle to the nearest nucleus. Counts are for one boundary.", "excess_volume_A3_per_A2": 0.33, "repeat_in_coincidence_cells": 1, "repeat's_area_A2": 58.2, "the_boundary's_plane_is": "a mirror", "disturbed_atoms_per_nm2": 30.9, "net_bonds_missing_per_nm2": 15.5, "bonds_cut_in_separation_per_nm2": 51.5, "shortest_distances_A": {"bicrystal": {"Ir–Ir": 2.47}, "bulk": {"Ir–Ir": 2.72}}, "roomiest_hole's_radius_A": {"bicrystal": 2.17, "bulk": 1.92}}, "r²SCAN_sites": {"about": "The 12 most disturbed of the boundary's unlike sites, and then the bulk's.", "columns": ["element", "height_over_the_boundary_A", "in_each_repeat", "bonds", "shortest_bond_A", "mean_bond_A", "voronoi_volume_A3", "bader_charge_e"], "rows": [["Ir", 0.0, 1, 10, 2.65, 2.8, 17.2, 0.02], ["Ir", 0.0, 1, 9, 2.47, 2.65, 15.1, -0.03], ["Ir", 0.0, 1, 11, 2.54, 2.67, 13.9, -0.02], ["Ir", 1.24, 2, 11, 2.49, 2.69, 14.3, -0.03], ["Ir", 0.0, 1, 11, 2.54, 2.86, 16.8, 0.03], ["Ir", 0.0, 1, 13, 2.66, 2.86, 15.9, -0.02], ["Ir", 1.91, 2, 11, 2.62, 2.76, 15.5, 0.0], ["Ir", 2.44, 2, 10, 2.47, 2.65, 14.5, -0.01], ["Ir", 0.0, 1, 12, 2.71, 2.75, 14.7, -0.04], ["Ir", 1.6, 2, 12, 2.67, 2.79, 15.2, 0.0], ["Ir", 2.6, 2, 11, 2.62, 2.7, 14.7, 0.0], ["Ir", 3.46, 2, 11, 2.67, 2.72, 15.1, 0.01], ["Ir", "bulk", null, 12, 2.72, 2.72, 14.2, 0.0]]}, "r²SCAN_other_forms": [{"repeat_in_coincidence_cells": 1, "boundary_energy_J_m2": 1.847, "excess_volume_A3_per_A2": 0.34}, {"repeat_in_coincidence_cells": 2, "boundary_energy_J_m2": 1.848, "excess_volume_A3_per_A2": 0.33}], "r²SCAN_structure": {"about": "The relaxed bicrystal, in Cartesian Å. One boundary lies at z = 12.29, and the other at about 0.", "cell": [[6.66, 0.0, 0.0], [-2.22, 8.74, 0.0], [0.0, 0.0, 24.581]], "atoms": ["Ir 1.91 1.58 0.00", "Ir 6.16 0.48 0.00", "Ir -0.15 7.79 0.00", "Ir 2.20 6.54 0.00", "Ir 4.40 4.81 0.00", "Ir -0.05 3.20 0.00", "Ir 4.43 2.34 1.24", "Ir 2.22 3.91 1.33", "Ir 0.00 5.49 1.39", "Ir 4.42 7.06 1.60", "Ir 2.23 8.55 1.91", "Ir 2.27 1.41 2.44", "Ir 0.00 2.94 2.60", "Ir 4.44 4.52 2.73", "Ir 2.20 6.07 2.90", "Ir -0.01 7.61 3.06", "Ir 0.01 0.41 3.46", "Ir 4.47 1.95 3.82", "Ir 2.22 3.52 4.02", "Ir -0.01 5.08 4.16", "Ir 4.44 6.63 4.34", "Ir 2.21 8.16 4.61", "Ir 2.22 0.97 5.01", "Ir 0.01 2.52 5.25", "Ir 4.44 4.08 5.43", "Ir 2.22 5.65 5.60", "Ir -0.01 7.18 5.80", "Ir 0.00 0.00 6.15", "Ir 4.45 1.56 6.49", "Ir 2.22 3.09 6.69", "Ir 0.00 4.66 6.86", "Ir 4.43 6.22 7.04", "Ir 2.22 7.77 7.28", "Ir 2.23 0.58 7.68", "Ir 0.00 2.11 7.95", "Ir 4.45 3.66 8.13", "Ir 2.22 5.22 8.27", "Ir -0.03 6.79 8.47", "Ir 4.43 8.33 8.83", "Ir 4.45 1.13 9.23", "Ir 2.24 2.67 9.39", "Ir 0.00 4.22 9.57", "Ir 4.44 5.80 9.69", "Ir 2.17 7.33 9.85", "Ir 2.21 0.19 10.38", "Ir 0.02 1.68 10.69", "Ir 4.44 3.25 10.90", "Ir 2.22 4.83 10.96", "Ir 0.01 6.39 11.05", "Ir -1.72 8.26 12.29", "Ir 4.59 0.95 12.29", "Ir 2.24 2.20 12.29", "Ir 0.04 3.93 12.29", "Ir 4.49 5.54 12.29", "Ir 2.52 7.16 12.29", "Ir 0.01 6.39 13.53", "Ir 2.22 4.83 13.62", "Ir 4.44 3.25 13.68", "Ir 0.02 1.68 13.89", "Ir 2.21 0.19 14.20", "Ir 2.17 7.33 14.73", "Ir 4.44 5.80 14.89", "Ir 0.00 4.22 15.02", "Ir 2.24 2.67 15.19", "Ir 4.45 1.13 15.35", "Ir 4.43 8.33 15.75", "Ir -0.03 6.79 16.11", "Ir 2.22 5.22 16.31", "Ir 4.45 3.66 16.45", "Ir 0.00 2.11 16.63", "Ir 2.23 0.58 16.90", "Ir 2.22 7.77 17.30", "Ir 4.43 6.22 17.54", "Ir 0.00 4.66 17.72", "Ir 2.22 3.09 17.89", "Ir 4.45 1.56 18.09", "Ir 0.00 0.00 18.44", "Ir -0.01 7.18 18.78", "Ir 2.22 5.65 18.98", "Ir 4.44 4.08 19.15", "Ir 0.01 2.52 19.33", "Ir 2.22 0.97 19.57", "Ir 2.21 8.16 19.97", "Ir 4.44 6.63 20.25", "Ir -0.01 5.08 20.42", "Ir 2.22 3.52 20.56", "Ir 4.47 1.95 20.76", "Ir 0.01 0.41 21.12", "Ir -0.01 7.61 21.52", "Ir 2.20 6.07 21.68", "Ir 4.44 4.52 21.86", "Ir 0.00 2.94 21.98", "Ir 2.27 1.41 22.14", "Ir 2.23 8.55 22.67", "Ir 4.42 7.06 22.98", "Ir 0.00 5.49 23.19", "Ir 2.22 3.91 23.25", "Ir 4.43 2.34 23.34"]}, "run_times": ["search for the boundary's low forms, on the learned potential NEP89 (in LAMMPS) and the learned potential PET-MAD, 2 runs: 400 to 414 s each on 16 vCPUs (AMD EPYC, Intel Xeon).", "r²SCAN relaxation of the bulk, in our DFT code (1 atoms): 14 s on 16 vCPUs (AMD EPYC).", "r²SCAN relaxation of one form of the boundary, with single points of it and of the perfect crystal, in our DFT code, 3 runs (96 to 102 atoms): 802 to 1,229 s each on 16 vCPUs (AMD EPYC, Intel Xeon).", "r²SCAN relaxation of one form of the boundary, with single points of it and of the perfect crystal, in our DFT code, 2 runs (194 to 196 atoms): 937 to 1,779 s each on 32 vCPUs (AMD EPYC, Intel Xeon).", "r²SCAN single points of the bicrystal and the perfect crystal, in our DFT code, in which at least one calculation stopped for want of memory, 2 runs: 1,112 to 1,278 s each on 16 vCPUs (AMD EPYC).", "r²SCAN single points of the bicrystal and the perfect crystal, in our DFT code, 3 runs (96 to 194 atoms): 1,596 to 6,951 s each on 32 vCPUs (AMD EPYC, Intel Xeon).", "search for the weakest cut, on the learned potential PET-MAD (98 atoms): 85 s on 16 vCPUs (Intel Xeon).", "r²SCAN relaxation and single point of the cleaved cell, in our DFT code (98 atoms): 2,890 s on 32 vCPUs (AMD EPYC).", "PBEsol relaxation of the bulk, in our DFT code (1 atoms): 16 s on 16 vCPUs (AMD EPYC).", "PBEsol single points of the bicrystal and the perfect crystal, in our DFT code (50 atoms): 876 s on 16 vCPUs (Intel Xeon).", "PBEsol single point of the cleaved cell, in our DFT code (98 atoms): 361 s on 32 vCPUs (AMD EPYC).", "RPBE relaxation of the bulk, in our DFT code (1 atoms): 12 s on 16 vCPUs (AMD EPYC).", "RPBE single points of the bicrystal and the perfect crystal, in our DFT code (50 atoms): 1,002 s on 16 vCPUs (AMD EPYC).", "RPBE single point of the cleaved cell, in our DFT code (98 atoms): 535 s on 32 vCPUs (Intel Xeon).", "r²SCAN single points of the bicrystal and the perfect crystal, in our DFT code, in which at least one calculation stopped for want of memory: 3,805 s on 32 vCPUs (AMD EPYC)."]}